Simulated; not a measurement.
{"material": "Al(111) on TiSi₂(111) (C54 structure)", "family": "metal films on silicides and a germanide", "design": {"metal": "Al(111)", "substrate": "TiSi2(111)"}, "interface": "Al(111) on TiSi₂(111) (C54 structure)", "metal_structure": "fcc", "model": "A clean film on a clean face, at 0 K. It is strained to a common cell with at least six of its atoms to a layer, and never to a smaller one or a multiple of that, even where the two lattices match, so it usually meets the face at many different sites. The work of adhesion is the work to part them, or twice the metal's surface energy if that is less. The contact angle follows from it by the Young–Dupré equation.", "method": "r²SCAN+rVV10 with PAW at 450 eV, in the DFT code. The learned potential PET-MAD searched for the face's reconstruction and the film's placing, and DFT relaxed the lowest that it found, with the ceramic's lower half held and the film's outer layers rigid. There is no dipole correction. Each material's crystal and surface energy, and an insulator's band edges, were calculated once beforehand, and aren't among this design's timed runs.", "check_against_measurements": {"summary": "No measurement of wetting was found for these crystals, so the values are unchecked. On insulating oxides and halides, the same method's changes were 0.73 J/m² off, against 0.84 for predicting none.", "properties": {}}, "work_of_adhesion_J_per_m2": 1.74, "work_to_part_J_per_m2": 1.74, "work_to_part_before_sides_relax_J_per_m2": 2.0, "work_to_part_by_PET_MAD_J_per_m2": 1.53, "given_back_as_sides_relax_J_per_m2": {"film": 0.16, "ceramic": 0.1}, "contact_angle_degrees": 46, "metal_surface_energy_J_per_m2": 1.03, "ceramic_surface_energy_mean_of_both_faces_J_per_m2": 1.87, "first_layer_above_highest_ceramic_atom_angstrom": 1.82, "first_layer_to_nearest_ceramic_atom": {"Al–Si": {"least_angstrom": 2.46, "mean_angstrom": 2.56, "film_atoms": 10, "film_atoms_near_the_least": 10, "near_means_within_angstrom": 0.35}, "Al–Ti": {"least_angstrom": 2.9, "mean_angstrom": 3.3, "film_atoms": 10, "film_atoms_near_the_least": 7, "near_means_within_angstrom": 0.35}}, "in_the_top_angstrom_of_a_cell_of_the_bare_face": "2 Si and 1 Ti", "area_angstrom2": 67.4, "film_principal_strains": [0.0222, -0.0436], "angle_as_laid_between_film_shortest_in_plane_bond_and_face_shortest_repeat_degrees": 0.0, "k_mesh": [4, 3, 1], "crystals": ["TiSi₂ is indexed in Fddd, with a = 4.771 Å, b = 8.210 Å, c = 8.514 Å, as DFT relaxed it. It started from the Crystallography Open Database's entry 1532210, which PET-MAD relaxed first."], "structure_relaxed_by_PET_MAD": {"cell_angstrom": [[5.946, 4.73, 0.0], [-8.297, 4.73, 0.0], [0.0, 0.0, 30.13]], "elements": ["Si", "Si", "Si", "Si", "Si", "Si", "Ti", "Ti", "Ti", "Ti", "Ti", "Ti", "Si", "Si", "Si", "Si", "Si", "Si", "Si", "Si", "Si", "Si", "Si", "Si", "Ti", "Ti", "Ti", "Ti", "Ti", "Ti", "Si", "Si", "Si", "Si", "Si", "Si", "Si", "Si", "Si", "Si", "Si", "Si", "Ti", "Ti", "Ti", "Ti", "Ti", "Ti", "Si", "Si", "Si", "Si", "Si", "Si", "Al", "Al", "Al", "Al", "Al", "Al", "Al", "Al", "Al", "Al", "Al", "Al", "Al", "Al", "Al", "Al", "Al", "Al", "Al", "Al", "Al", "Al", "Al", "Al", "Al", "Al", "Al", "Al", "Al", "Al", "Al", "Al", "Al", "Al", "Al", "Al", "Al", "Al", "Al", "Al"], "positions_angstrom": [[-2.473, 7.371, 5.5], [1.076, 2.64, 5.5], [-3.672, 2.64, 5.5], [-1.194, 5.444, 6.138], [-5.942, 5.444, 6.138], [3.554, 5.444, 6.138], [-0.037, 7.714, 6.47], [3.512, 2.984, 6.47], [-1.236, 2.984, 6.47], [1.135, 4.938, 7.251], [-3.612, 4.938, 7.251], [-0.063, 0.208, 7.251], [-2.407, 7.145, 7.841], [1.142, 2.415, 7.841], [-3.605, 2.415, 7.841], [-5.963, 4.353, 8.609], [3.533, 4.353, 8.609], [-1.215, 4.353, 8.609], [-0.093, 6.56, 8.888], [-4.841, 6.56, 8.888], [-1.292, 1.83, 8.888], [-2.45, 8.522, 9.843], [1.099, 3.791, 9.843], [-3.648, 3.791, 9.843], [-2.42, 5.981, 10.164], [1.129, 1.25, 10.164], [2.328, 5.981, 10.164], [-0.059, 7.9, 11.071], [3.491, 3.17, 11.073], [-1.256, 3.169, 11.081], [-0.011, 5.358, 11.391], [-4.761, 5.347, 11.381], [4.73, 5.366, 11.411], [-2.389, 7.31, 12.364], [1.136, 2.597, 12.368], [-3.584, 2.595, 12.375], [-2.474, 4.815, 12.628], [-7.23, 4.81, 12.62], [2.268, 4.819, 12.621], [-0.062, 6.756, 13.365], [-4.865, 6.718, 13.334], [-1.272, 2.014, 13.447], [-4.791, 4.23, 14.013], [4.663, 4.192, 13.931], [-0.063, 4.258, 13.953], [-2.38, 6.046, 14.844], [1.137, 1.372, 14.805], [2.344, 6.093, 14.825], [-1.366, 8.371, 15.133], [2.222, 3.647, 15.166], [-2.433, 3.562, 15.156], [-0.0, 6.364, 15.705], [-4.708, 6.444, 15.659], [-1.188, 1.304, 15.798], [0.343, 2.469, 17.507], [-1.234, 0.005, 17.91], [3.114, 2.586, 17.907], [-2.56, 2.405, 17.663], [1.758, 4.877, 17.477], [-3.774, 4.859, 17.458], [-5.256, 2.626, 17.849], [-1.081, 4.729, 17.413], [-6.63, 4.872, 17.415], [-2.21, 7.219, 17.477], [1.714, 3.231, 20.059], [0.254, 0.871, 19.953], [4.644, 3.18, 20.097], [-1.076, 3.215, 19.935], [-2.667, 0.844, 20.01], [-2.366, 5.572, 19.828], [-3.882, 3.251, 20.071], [0.447, 5.577, 19.936], [-5.24, 5.548, 19.949], [-6.811, 3.214, 19.983], [3.201, 3.989, 22.326], [1.652, 1.623, 22.326], [0.103, -0.742, 22.326], [0.352, 3.989, 22.326], [-1.197, 1.623, 22.326], [-0.948, 6.354, 22.326], [-2.497, 3.989, 22.326], [-4.045, 1.623, 22.326], [-3.797, 6.354, 22.326], [-5.345, 3.989, 22.326], [0.269, 2.412, 24.63], [-1.28, 0.047, 24.63], [3.118, 2.412, 24.63], [-2.58, 2.412, 24.63], [1.818, 4.777, 24.63], [-3.88, 4.777, 24.63], [-5.428, 2.412, 24.63], [-1.031, 4.777, 24.63], [-6.728, 4.777, 24.63], [-2.331, 7.142, 24.63]]}, "structure_relaxed_by_DFT": {"cell_angstrom": [[5.946, 4.73, 0.0], [-8.297, 4.73, 0.0], [0.0, 0.0, 30.13]], "elements": ["Si", "Si", "Si", "Si", "Si", "Si", "Ti", "Ti", "Ti", "Ti", "Ti", "Ti", "Si", "Si", "Si", "Si", "Si", "Si", "Si", "Si", "Si", "Si", "Si", "Si", "Ti", "Ti", "Ti", "Ti", "Ti", "Ti", "Si", "Si", "Si", "Si", "Si", "Si", "Si", "Si", "Si", "Si", "Si", "Si", "Ti", "Ti", "Ti", "Ti", "Ti", "Ti", "Si", "Si", "Si", "Si", "Si", "Si", "Al", "Al", "Al", "Al", "Al", "Al", "Al", "Al", "Al", "Al", "Al", "Al", "Al", "Al", "Al", "Al", "Al", "Al", "Al", "Al", "Al", "Al", "Al", "Al", "Al", "Al", "Al", "Al", "Al", "Al", "Al", "Al", "Al", "Al", "Al", "Al", "Al", "Al", "Al", "Al"], "positions_angstrom": [[-2.473, 7.371, 5.5], [1.076, 2.64, 5.5], [-3.672, 2.64, 5.5], [-1.194, 5.444, 6.138], [-5.942, 5.444, 6.138], [3.554, 5.444, 6.138], [-0.037, 7.714, 6.47], [3.512, 2.984, 6.47], [-1.236, 2.984, 6.47], [1.135, 4.938, 7.251], [-3.612, 4.938, 7.251], [-0.063, 0.208, 7.251], [-2.407, 7.145, 7.841], [1.142, 2.415, 7.841], [-3.605, 2.415, 7.841], [-5.963, 4.353, 8.609], [3.533, 4.353, 8.609], [-1.215, 4.353, 8.609], [-0.093, 6.56, 8.888], [-4.841, 6.56, 8.888], [-1.292, 1.83, 8.888], [-2.45, 8.522, 9.843], [1.099, 3.791, 9.843], [-3.648, 3.791, 9.843], [-2.42, 5.981, 10.164], [1.129, 1.25, 10.164], [2.328, 5.981, 10.164], [-0.077, 7.898, 11.06], [3.475, 3.174, 11.061], [-1.274, 3.169, 11.069], [-0.029, 5.36, 11.395], [-4.776, 5.354, 11.379], [4.711, 5.368, 11.409], [-2.408, 7.308, 12.344], [1.124, 2.596, 12.349], [-3.61, 2.59, 12.359], [-2.481, 4.804, 12.62], [-7.23, 4.794, 12.617], [2.266, 4.806, 12.637], [-0.075, 6.75, 13.399], [-4.86, 6.717, 13.358], [-1.274, 2.012, 13.459], [-4.818, 4.215, 14.007], [4.639, 4.184, 13.933], [-0.092, 4.233, 13.946], [-2.422, 6.045, 14.811], [1.11, 1.371, 14.761], [2.31, 6.095, 14.827], [-1.363, 8.348, 15.115], [2.209, 3.639, 15.192], [-2.445, 3.558, 15.145], [-0.029, 6.277, 15.725], [-4.76, 6.389, 15.678], [-1.195, 1.284, 15.776], [0.373, 2.462, 17.427], [-1.188, 0.02, 17.922], [3.156, 2.588, 17.927], [-2.556, 2.399, 17.625], [1.777, 4.868, 17.48], [-3.765, 4.878, 17.48], [-5.246, 2.606, 17.834], [-1.083, 4.726, 17.453], [-6.58, 4.886, 17.337], [-2.153, 7.226, 17.45], [1.712, 3.22, 20.052], [0.27, 0.877, 19.969], [4.648, 3.188, 20.118], [-1.081, 3.205, 19.938], [-2.671, 0.836, 20.012], [-2.364, 5.582, 19.847], [-3.88, 3.245, 20.069], [0.451, 5.576, 19.955], [-5.24, 5.552, 19.982], [-6.8, 3.214, 19.993], [3.203, 3.989, 22.355], [1.654, 1.624, 22.355], [0.106, -0.741, 22.355], [0.354, 3.989, 22.355], [-1.194, 1.624, 22.355], [-0.945, 6.354, 22.355], [-2.494, 3.989, 22.355], [-4.043, 1.624, 22.355], [-3.794, 6.354, 22.355], [-5.343, 3.989, 22.355], [0.272, 2.412, 24.658], [-1.277, 0.047, 24.658], [3.12, 2.412, 24.658], [-2.577, 2.412, 24.658], [1.82, 4.777, 24.658], [-3.877, 4.777, 24.658], [-5.426, 2.412, 24.658], [-1.028, 4.777, 24.658], [-6.726, 4.777, 24.658], [-2.328, 7.142, 24.658]]}, "run_times": ["search of a film's placings with PET-MAD (94 atoms): 60 s on 16 vCPUs (AMD EPYC).", "r²SCAN+rVV10 relaxation of a slab, 5 runs (40 to 94 atoms): 56 to 139 s each on 16 vCPUs (AMD EPYC, Intel Xeon)."]}